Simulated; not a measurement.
{"formula": "Ta2Nb4W", "space_group": "P-1", "property": "orbital make-up of the electronic states", "method": {"name": "r²SCAN, with Löwdin's projections of the states", "program": "our DFT code", "known_error": "In our tests on 61 crystals, our DFT code and VASP agreed within 0.05 eV on a centre and 1 point on a share nine times in ten, but another choice of orbitals often changes a share by 10 to 60% of itself, and typically moves a centre by 0.1 eV, or by 0.3 for an early metal's d and 0.7 for a metal's p."}, "notes": ["Our DFT code projects the states on free atoms' orbitals, made orthogonal by Löwdin's method, and our own script averages over energy, so counts and shares are approximate.", "A shell's centre is the mean energy of the middle 80% of its filled states, over all its element's atoms, and its marks are the means around their 10% and 90% points. Its count includes its share of the bonds, so a formally empty shell has one too.", "Energies are from the Fermi level, and states are counted down to −17 eV. A shell may have gaps between its marks, so its centre is a mean and needn't be a level. Weight in a distant band can pull a mark far out, and the centre too.", "Densities of states are of both spins, and are converged to about 5%, except beside narrow peaks and in dips. Those at the Fermi level are averaged over about 0.1 eV, so beside a steep edge they take in its tail.", "The rest of the states lies in shells that aren't named, such as most elements' outer s, or in no orbital, as between the atoms. Most metals' empty p shells aren't projected on, so their neighbours' counts and shares take in part of that weight.", "These states are calculated without spin–orbit coupling, which would split Ta 5d and W 5d."], "structure": {"cell": {"a": 2.852, "b": 7.103, "c": 7.129, "alpha": 117.78, "beta": 97.95, "gamma": 97.17}, "sites": [["Ta", "2i", 0.2862, 0.7165, 0.1389], ["Nb", "2i", 0.131, 0.86, 0.5749], ["Nb", "2i", 0.4344, 0.5751, 0.7159], ["W", "1a", 0, 0, 0]], "relaxed_in": "r²SCAN", "starting_structure": "a calculated one from the Alexandria database"}, "values": {"filled_shells": {"Ta 5d": {"electrons_per_atom": 4.0, "centre_eV": -1.78, "lower_mark_eV": -3.7, "upper_mark_eV": -0.3}, "Nb 4d": {"electrons_per_atom": 4.3, "centre_eV": -1.73, "lower_mark_eV": -3.6, "upper_mark_eV": -0.3}, "W 5d": {"electrons_per_atom": 4.9, "centre_eV": -2.03, "lower_mark_eV": -3.7, "upper_mark_eV": -0.5}}, "states_at_the_fermi_level_per_eV_per_atom": 1.14, "mean_states_per_eV_per_atom_in_ranges_from_the_fermi_level": {"−1.5 to 0 eV": 1.38, "−0.3 to 0 eV": 1.35, "0 to 0.3 eV": 1.01, "0 to 1.5 eV": 0.57}, "shares_at_the_fermi_level_percent": {"Nb 4d": 50, "Ta 5d": 27, "W 5d": 8, "the rest": 15}, "states_at_the_fermi_level_per_eV_per_atom_of_its_element": {"Ta 5d": 1.07, "Nb 4d": 1.0, "W 5d": 0.66}}, "ground_state": {"method": "r²SCAN", "program": "our DFT code", "energy_above_hull_meV_per_atom": 23, "magnetic_order": "none"}, "notes_on_the_results": {"notes": ["Within 1.5 eV of the Fermi level the density of states, per eV and atom and averaged over about 0.1 eV, is highest (1.75) at the lower end of that range. Within 1.5 eV of the Fermi level it is lowest (0.38) at +0.95 eV."]}, "run_times": {"this_property": ["Our DFT code, r²SCAN single point with density of states (7 atoms, 468 k-points, 2,904-point k-mesh for the density of states): 66 s on 16 vCPUs (AMD EPYC)."]}}